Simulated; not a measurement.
{"formula": "LaPtAuSn2", "space_group": "P2_1/m", "property": "orbital make-up of the electronic states", "method": {"name": "r²SCAN, with Löwdin's projections of the states", "program": "our DFT code", "known_error": "In our tests on 61 crystals, our DFT code and VASP agreed within 0.05 eV on a centre and 1 point on a share nine times in ten, but another choice of orbitals often changes a share by 10 to 60% of itself, and typically moves a centre by 0.1 eV, or by 0.3 for an early metal's d and 0.7 for a metal's p."}, "notes": ["Our DFT code projects the states on free atoms' orbitals, made orthogonal by Löwdin's method, and our own script averages over energy, so counts and shares are approximate.", "A shell's centre is the mean energy of the middle 80% of its filled states, over all its element's atoms, and its marks are the means around their 10% and 90% points. Its count includes its share of the bonds, so a formally empty shell has one too.", "Energies are from the Fermi level, and states are counted down to −12 eV, or −17 for La 5d, Sn 5s and Sn 5p. A shell may have gaps between its marks, so its centre is a mean and needn't be a level. Weight in a distant band can pull a mark far out, and the centre too.", "Densities of states are of both spins, and are converged to about 5%, except beside narrow peaks and in dips. Those at the Fermi level are averaged over about 0.1 eV, so beside a steep edge they take in its tail.", "The rest of the states lies in shells that aren't named, such as most elements' outer s, or in no orbital, as between the atoms. Most metals' empty p shells aren't projected on, so their neighbours' counts and shares take in part of that weight.", "The d shell of La is wide enough to take in part of the neighbours' states, so its weight in the filled states and at the Fermi level can be too high.", "The f shell of La is empty in the free atom, so its count is mixed in from other states, and its weight in the filled states and at the Fermi level depends much on the projection.", "These states are calculated without spin–orbit coupling, which would split Au 5d, Pt 5d and Sn 5p."], "structure": {"cell": {"a": 4.667, "b": 4.652, "c": 10.795, "beta": 90.69}, "sites": [["La", "2e", 0.2389, 0.25, 0.2479], ["Pt", "2e", 0.2509, 0.25, 0.6212], ["Au", "2e", 0.78, 0.25, 0.0006], ["Sn", "2e", 0.278, 0.25, 0.8626], ["Sn", "2e", 0.7482, 0.25, 0.5003]], "relaxed_in": "r²SCAN", "starting_structure": "a calculated one from the Open Quantum Materials Database"}, "values": {"filled_shells": {"La 5d": {"electrons_per_atom": 2.1, "centre_eV": -2.37, "lower_mark_eV": -7.1, "upper_mark_eV": -0.3}, "La 4f": {"electrons_per_atom": 0.2, "centre_eV": -1.66, "lower_mark_eV": -5.1, "upper_mark_eV": -0.2}, "Pt 5d": {"electrons_per_atom": 9.0, "centre_eV": -3.82, "lower_mark_eV": -5.3, "upper_mark_eV": -2.2}, "Au 5d": {"electrons_per_atom": 9.6, "centre_eV": -4.96, "lower_mark_eV": -6.0, "upper_mark_eV": -3.6}, "Sn 5s": {"electrons_per_atom": 1.4, "centre_eV": -7.89, "lower_mark_eV": -9.9, "upper_mark_eV": -2.4}, "Sn 5p": {"electrons_per_atom": 2.8, "centre_eV": -3.33, "lower_mark_eV": -6.5, "upper_mark_eV": -0.7}}, "states_at_the_fermi_level_per_eV_per_atom": 0.34, "mean_states_per_eV_per_atom_in_ranges_from_the_fermi_level": {"−1.5 to 0 eV": 0.51, "−0.3 to 0 eV": 0.4, "0 to 0.3 eV": 0.37, "0 to 1.5 eV": 0.38}, "shares_at_the_fermi_level_percent": {"Sn 5p": 35, "La 5d": 30, "Pt 5d": 9, "La 4f": 7, "Sn 5s": 5, "Au 5d": 4, "the rest": 10}, "states_at_the_fermi_level_per_eV_per_atom_of_its_element": {"La 5d": 0.52, "La 4f": 0.11, "Pt 5d": 0.16, "Au 5d": 0.077, "Sn 5s": 0.039, "Sn 5p": 0.3}}, "ground_state": {"method": "r²SCAN", "program": "our DFT code", "energy_above_hull_meV_per_atom": 0, "magnetic_order": "none"}, "notes_on_the_results": {"notes": ["Within 1.5 eV of the Fermi level the density of states, per eV and atom and averaged over about 0.1 eV, is highest (0.98) at the upper end of that range. Within 1.5 eV of the Fermi level it is lowest (0.28) at +0.85 eV."]}, "run_times": {"this_property": ["Our DFT code, r²SCAN single point with density of states (10 atoms, 256 k-points, 1,176-point k-mesh for the density of states): 46 s on 16 vCPUs (AMD EPYC)."]}}